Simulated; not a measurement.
{"formula": "Ca2MnWN4", "space_group": "Pmn2_1", "property": "relaxed structure and formation energy", "method": {"name": "r²SCAN", "program": "dft", "known_error": "On compounds other than oxides and halides in our tests, it missed measured formation enthalpies by 0.06 eV per atom and volumes by 1.6% on average. Its competing phases and elements may have used one too. Put on one zero, their energies agreed within 0.13 meV per atom in nine of ten, but about one magnetic run in fifty ended in another state."}, "notes": ["A learned potential took the relaxation's first steps, and DFT finished it. No distortion of lower symmetry was looked for, except any that an order of spins or orbitals brings, so the crystal may be unstable against one.", "The values with spin–orbit coupling rest on a further run, with no atom moved and the spins started along c. All the others leave it out.", "The hull is built from a list of measured and predicted phases of these elements, in the same method. Most of those were relaxed by a learned potential and then loosely by DFT, which in a few left the potential's cell as it was.", "In our tests the cohesive energies of 22 transition metals missed by 0.4 eV per atom on average, and a compound carries its elements' errors in proportion.", "A label such as N1 counts that element's sites, in the structure's order.", "Our list of phases has no other structure of this formula, so none was compared.", "Its gap is called direct or indirect in the zone of the magnetic cell, which is twice as large as the crystal's primitive cell and folds its bands.", "r²SCAN can choose the wrong magnetic order, or give one to a crystal that really has none."], "caution": "Some of these results are doubtful; see the notes after them.", "values": {"formation_energy_eV_per_atom": -1.038, "energy_above_hull_meV_per_atom": 21, "cohesive_energy_eV_per_atom": 5.35, "band_gap_eV": 2.12, "gap_is_direct": false, "least_direct_gap_eV": 2.2, "density_g_per_cm3": 5.1, "volume_Å3_per_atom": 15.27, "magnetic_order": "antiferromagnetic", "kind_of_order_is_decided_in_this_method": true, "net_moment_μB_per_formula_unit": 0.0, "formation_energy_with_spin_orbit_eV_per_atom": -1.031, "band_gap_with_spin_orbit_eV": 2.09, "dimensions_of_bonding": 3, "is_polar": true, "nearest_neighbours_Å": {"W–N": 1.85, "Mn–N": 2.04, "Ca–N": 2.29}, "neighbours": {"Ca": "5 N (4 at 2.29 to 2.45 and 1 at 3.00 Å)", "Mn": "4 N (1 at 2.04, 1 at 2.05 and 2 at 2.16 Å) [MnN₄, with angles of 103, 108 and 128°]", "W": "4 N (1 at 1.85, 1 at 1.86 and 2 at 1.90 Å) [WN₄ tetrahedron, angles 105 to 116°]", "N1": "1 W at 1.86 Å, 1 Mn at 2.05 Å (W–N–Mn 125°) and 2 Ca at 2.31 Å", "N2": "1 W at 1.85 Å, 1 Mn at 2.04 Å (W–N–Mn 120°) and 2 Ca at 2.29 Å", "N3": "1 W at 1.90 Å, 1 Mn at 2.16 Å and 3 Ca (1 at 2.39, 1 at 2.45 and 1 at 3.00 Å)"}, "shortest_distances_of_other_pairs_Å": {"Ca–W": 3.31, "Ca–Mn": 3.33, "Mn–W": 3.37, "Ca–Ca": 3.51}, "lowest_mixture_of_other_formulas": [{"formula": "Ca3WN4", "space_group": "Pmn2_1", "share_of_atoms": 0.5, "formation_energy_eV_per_atom": -1.278, "structure_is_from": "OQMD"}, {"formula": "MnN", "space_group": "Fm-3m", "share_of_atoms": 0.25, "formation_energy_eV_per_atom": -0.587, "structure_is_from": "the Materials Project"}, {"formula": "CaWN2", "space_group": "P6_3/mmc", "share_of_atoms": 0.25, "formation_energy_eV_per_atom": -1.093, "structure_is_from": "our own calculations"}], "energy_above_that_mixture_meV_per_atom": 21}, "structure": {"cell": {"a": 7.095, "b": 6.337, "c": 5.435}, "sites": [["Ca", "4b", 0.2475, 0.1811, 0], ["Mn", "2a", 0, 0.3327, 0.4887], ["W", "2a", 0, 0.6608, 0.9772], ["N", "2a", 0, 0.3939, 0.119], ["N", "2a", 0, 0.628, 0.6397], ["N", "4b", 0.2266, 0.8079, 0.0504]], "relaxed_in": "r²SCAN", "before_relaxation": {"source": "a calculated one from the Alexandria database", "space_group": "Pmn2_1", "cell": {"a": 7.116, "b": 6.316, "c": 5.545}, "sites": [["Ca", "4b", 0.2487, 0.1846, 0], ["Mn", "2a", 0, 0.3282, 0.4905], ["W", "2a", 0, 0.6621, 0.9825], ["N", "2a", 0, 0.3939, 0.1286], ["N", "2a", 0, 0.6227, 0.6485], ["N", "4b", 0.2282, 0.8099, 0.0567]]}}, "notes_on_the_results": {"notes": ["Through its 5 N, Ca shares edges with 2 Ca, 1 Mn and 1 W, and corners with 4 Ca (Ca–N–Ca 99 to 172°), 3 Mn and 3 W. Through its 4 N, Mn shares edges with 2 Ca, and corners with 6 Ca and 4 W. Through its 4 N, W shares edges with 2 Ca, and corners with 6 Ca and 4 Mn.", "The formation energy is relative to fcc Ca, antiferromagnetic δ-Mn (lower in r²SCAN than its usual form), bcc W and N₂ molecules.", "Without a U, the gap in r²SCAN of a compound with moments on an open d shell can be several times too narrow."]}, "run_times": {"relaxation_and_ground_state": ["The learned potential PET-OMat, first guess at the structure, which DFT may not use (16 atoms): 11 s on 4 vCPUs (AMD EPYC).", "r²SCAN single point, 8 runs (spin-polarised): from 23 s (16 atoms, 48 k-points, light settings) to 55 s (32 atoms, 24 k-points, light settings) on 4 vCPUs (AMD EPYC), summing to 4.3 min.", "r²SCAN single point, 8 runs (spin-polarised): from 15 s (32 atoms, 24 k-points, light settings) to 41 s (32 atoms, 90 k-points) on 16 vCPUs (AMD EPYC), summing to 2.9 min.", "r²SCAN relaxation, 2 runs (spin-polarised): 16 s (16 atoms, 48 k-points, 6 steps) and 25 s (32 atoms, 3×3×3 k-mesh, 5 steps) on 16 vCPUs (AMD EPYC).", "r²SCAN single point with band energies, 4 runs (32 atoms, spin-polarised): from 37 s (16 k-points, bands at 13 k-points) to 2.0 min (90 k-points, bands at 75 k-points) on 16 vCPUs (AMD EPYC), summing to 4.7 min.", "r²SCAN+SOC single point with band energies (32 atoms, 16 k-points, bands at 13 k-points): 3.7 min on 16 vCPUs (AMD EPYC).", "Together these used 3.5 vCPU-hours."]}}